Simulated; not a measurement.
{"formula": "Nb2Pd3Se8", "space_group": "Pbam", "property": "point defect", "of": {"defect": "W on Nb's site"}, "method": {"name": "HSE06 supercell at one k-point, with the atoms held where r²SCAN left them after a search in PBEsol, and corrected for its size", "program": "VASP 6.6.1, with our DFT code for the band gap and the permittivities, and pydefect 0.10.1 for the correction"}, "notes": ["Charges from +1 to −1 were calculated, in a supercell of 78 atoms whose images lie 10.8 Å apart. There, at one mean-value k-point, away from Γ, VASP relaxed ten defect structures with PBEsol, and then, with r²SCAN, the best at each charge that the defect held. A relaxation stops, often at its first step in the second functional, once it is predicted to gain under 4 meV more in the first or 8 meV in the second, and that gain is counted. One that runs out of steps may have up to 50 meV left. The size correction (after Kumagai and Oba) uses a static permittivity of 12.9 to 19.2 by axis.", "Only the nearest neighbours are listed, so longer bonds may be left out.", "Spin–orbit coupling is left out, though it is strong in the 5d shell of W, so any level or spin that involves that shell is less sure."], "values": {"host_band_gap_eV": 1.01, "stable_charges": [1, 0], "further_charges_may_be_stable": true, "transition_levels": [{"charges": "+1/0", "above_valence_band_eV": 0.87, "below_conduction_band_eV": 0.14}]}, "structure": {"cell": {"a": 11.029, "b": 15.384, "c": 3.592}, "sites": [["Pd", "2a", 0, 0, 0], ["Pd", "4g", 0.1398, 0.2776, 0], ["Nb", "4h", 0.2, 0.8776, 0.5], ["Se", "4g", 0.0316, 0.8427, 0], ["Se", "4g", 0.2227, 0.0011, 0], ["Se", "4h", 0.0672, 0.3756, 0.5], ["Se", "4h", 0.2341, 0.7131, 0.5]], "relaxed_in": "r²SCAN", "starting_structure": "a calculated one from the Materials Project"}, "ground_state": {"method": "r²SCAN", "program": "our DFT code", "energy_above_hull_meV_per_atom": 0, "magnetic_order": "none"}, "notes_on_the_results": {"notes": ["VASP then ran HSE06 on two of the defect's structures and on the perfect cell, with the atoms held. Those are the states that were stable in r²SCAN or might become so, with any other spin that lay lowest in PBEsol but that neither of the two could hold, and the hybrid hasn't tested any other charge. The valence-band top is the perfect cell's highest level, moved by r²SCAN's step from its k-point to the true top, and the gap of 1.0 eV is HSE06's by our DFT code.", "As the Fermi level rises through the gap, the defect's charge goes from +1 to 0. (+1/0) lies 0.87 eV above the valence-band top and 0.14 eV below the conduction-band bottom. No negative state was found to be stable in the gap.", "Counting from the valence-band top, the study from r²SCAN's energies, in the same gap, has (+1/0) at 0.97 eV.", "At a charge of +1, it has 6 Se at 2.51 to 2.59 Å and 2 Pd at 2.93 Å, where Nb had 6 Se at 2.56 to 2.64 Å and 2 Pd at 2.95 Å. At a charge of 0, with one unpaired electron and 61% of the atoms' spin on one W, it has 6 Se at 2.52 to 2.59 Å and 2 Pd at 2.95 Å, where Nb had 6 Se at 2.56 to 2.64 Å and 2 Pd at 2.95 Å.", "Where W has a partly filled d or f shell, its levels are less sure, since its structures and spins come from semilocal functionals, and a hybrid too can misplace such a shell. This method has missed carriers that trap themselves on low-spin Co in its oxides, so it may miss one on Pd here, and a level near a band edge may in truth be deeper. At a charge of −1 the extra electrons spread widely from each of the search's usual starting structures that settled in PBEsol, whose conduction band lies too low. So four distorted starting structures were relaxed again at a k-point where that band lies 0.38 eV higher. None gave a settled structure with those electrons localised in the gap. A DX centre isn't ruled out.", "The remaining notes are on the crystal's structure and ground state.", "At its size, the gap in r²SCAN is typically 20 to 40% too narrow, by our tests, and can be under half the real one."], "on_the_method": {"known_error": "Twenty donors' levels were 0.13 eV from measured ones on average, but the eight deeper than 0.1 eV were 0.3 off and the worst 1.2."}}, "run_times": {"this_property": ["Our DFT code, r²SCAN single point (26 atoms, 20 k-points): 37 s on 4 vCPUs (Intel Xeon).", "Our DFT code, HSE06 single point with band energies (26 atoms, 24 k-points, bands at 4 k-points): 7.4 min on 32 vCPUs (Intel Xeon).", "Our DFT code, HSE06 single point (26 atoms, 24 k-points): 7.0 min on 32 vCPUs (Intel Xeon).", "Our DFT code, r²SCAN single point with band energies (26 atoms, 32 k-points, bands at 4 k-points): 84 s on 4 vCPUs (Intel Xeon).", "Our DFT code, r²SCAN DFPT Γ-point phonons, permittivity and Born charges with their ground state (26 atoms, 72 k-points, further k-points of its own for the field's response): 11 min on 16 vCPUs (Intel Xeon).", "pydefect, finite-size charge corrections, 10 runs: 2 s each on 4 vCPUs (AMD EPYC), summing to 20 s.", "Its runs, timed or not, include those on the perfect crystal, and the semilocal search for the defect's structures."]}}